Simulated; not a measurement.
{"series": "Single impacts of F on bare amorphous InGaZnO₄, along the normal, aimed at point 1 of an evenly scattered sequence", "what_changes": "the impact's energy", "about": "These values are gathered from the members' own records, and the series may have further members that aren't given here. A pair of members is compared in the methods that have both. The methods disagree on it if two put it in opposite orders, each by more than any stated margin, and it's otherwise too close to tell if one is within that margin. Signs are counted likewise. A percentage is null where the mean size is within the margin. Agreement between methods doesn't show that they're right.", "quantities": [{"quantity": "the projectile's greatest depth beneath the host's highest atom, in Å", "methods_and_checks": ["Each value is from one trajectory of a neutral atom into a slab at rest, by Born–Oppenheimer dynamics in VASP in the functional that is named. It hasn't been checked against measurements."], "members": [{"member": "5 eV", "r²SCAN": 1.57}, {"member": "25 eV", "note": "The run in r²SCAN was stopped early, at 130 fs. Its own record lists a doubt.", "r²SCAN": 1.59}]}, {"quantity": "the greatest kinetic energy of any of the slab's atoms, in eV", "methods_and_checks": ["Each value is from one trajectory of a neutral atom into a slab at rest, by Born–Oppenheimer dynamics in VASP in the functional that is named. It hasn't been checked against measurements."], "members": [{"member": "5 eV", "r²SCAN": 1.72}, {"member": "25 eV", "note": "The run in r²SCAN was stopped early, at 130 fs. Its own record lists a doubt.", "r²SCAN": 9.46}]}, {"quantity": "the potential energy at the step with the greatest force on the projectile, in eV", "methods_and_checks": ["Single points in VASP on structures from one r²SCAN trajectory for each member, counted from the slab at rest and the projectile far away. All the methods share those structures, and what an impact leaves is partly chance, so their agreement doesn't make a jump between members a trend. No such energy has been checked against a measurement."], "members": [{"member": "5 eV", "r²SCAN": 2.92, "r²SCAN+rVV10": 2.82, "PBEsol": 2.36, "RPBE": 3.46}, {"member": "25 eV", "note": "The run in r²SCAN was stopped early, at 130 fs. Its own record lists a doubt.", "r²SCAN": 13.36, "r²SCAN+rVV10": 13.22, "PBEsol": 12.01, "RPBE": 13.72}], "agreement": {"margin": 0.2, "all methods": {"on_each_member's_sign": {"agree": 2, "disagree": 0}, "on_each_pair's_order": {"agree": 1, "disagree": 0}}, "r²SCAN+rVV10 against r²SCAN": {"on_each_member's_sign": {"agree": 2, "disagree": 0}, "on_each_pair's_order": {"agree": 1, "disagree": 0}, "mean_difference": -0.12, "mean_absolute_difference_as_percent_of_the_mean_size": 1.5, "mean_absolute_difference_in_changes_between_members_as_percent_of_their_mean_size": 0.4}, "PBEsol against r²SCAN": {"on_each_member's_sign": {"agree": 2, "disagree": 0}, "on_each_pair's_order": {"agree": 1, "disagree": 0}, "mean_difference": -0.955, "mean_absolute_difference_as_percent_of_the_mean_size": 11.7, "mean_absolute_difference_in_changes_between_members_as_percent_of_their_mean_size": 7.6}, "RPBE against r²SCAN": {"on_each_member's_sign": {"agree": 2, "disagree": 0}, "on_each_pair's_order": {"agree": 1, "disagree": 0}, "mean_difference": 0.45, "mean_absolute_difference_as_percent_of_the_mean_size": 5.5, "mean_absolute_difference_in_changes_between_members_as_percent_of_their_mean_size": 1.7}}}]}